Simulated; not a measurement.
{"material": "amorphous Ta₆₈Ge₂₄Te₈ oxide", "family": "optical oxide films and glasses", "design": {"base": "Ta", "second": "Ge", "second_percent": 24, "third": "Te", "third_percent": 8, "fourth": null, "fourth_percent": 0}, "nominal_atomic_percent": {"Ge": 7.19, "O": 70.06, "Ta": 20.36, "Te": 2.4}, "method": "The learned potential PET-MAD-S 1.6 cooled 6 melts of about 98 atoms (starting temperature 4200 to 4500 K) at 92 to 99 K/ps, with its pressure corrected to DFT's, to 45% of their starting temperature, and then to 300 K in a few ps. r²SCAN+rVV10 then relaxed each glass's atoms and volume at 0 K. Springs kept the hot anions from pairing. So fast a quench leaves more disorder than a real glass has, and the composition may really crystallise or unmix. VASP then calculated the cells in r²SCAN+rVV10 at one k-point, without spin. A cell counts as relaxed if no force is over 0.15 eV/Å. A learned potential proposes how the ions follow a strain or a field, and directions in which it slides are pinned. That can leave one cell's modulus a fifth too high. The moduli are Voigt's averages, an upper bound. Neighbours are counted within 1.32 times the cation's usual distance to its three nearest anions, and their means are over the cations. The mean bond length averages each kind of bond's median. The formation energy is from the elements' crystals and molecules, whose runs had their own cutoff and k-meshes, with no correction. The electrons' responses are plain r²SCAN's. The spectrum is of independent electrons on a finer mesh, with the empty bands raised by HSE06's shift. Tauc's line is fitted where α is 30,000 to 200,000 per cm, and no gap is given where it ends well below the cells' lowest transitions. The index is at 633 nm, from ε∞ in a finite field, with that spectrum's dispersion.", "check_against_measurements": {"summary": "Against measurements on dense films and bulk glasses of oxides and oxynitrides, this method's mean error, and its root-mean-square error in a change, were: density 1% low and 5% (45 cases); Young's modulus 18% low and 21% (29 cases); index 1% high and 3% (34 cases); dielectric constant κ 3% low and 37% (76 cases); Tauc gap 13% low and 23% (31 cases, and 1 with no value). Over amorphous materials of all sorts, they were 1% high and 2% for 50 bond lengths, and 1% high and 13% for 53 coordination numbers. No formation energy or thermal conductivity was compared.", "properties": {"density": {"bar": "met", "least_change_taken_as_resolved": "12%"}, "Young's modulus": {"bar": "missed, with an error in a change of 21% (23% among films), against a bar of 11% and 64% for predicting no change", "least_change_taken_as_resolved": "26%"}, "refractive index": {"bar": "missed, with an error in a change of 4.1% among films, against a bar of 3.5% and 19% for predicting no change", "least_change_taken_as_resolved": "7%"}, "dielectric constant κ": {"bar": "missed, with an error in a change of 37% (45% among films), against a bar of 15% and 90% for predicting no change", "least_change_taken_as_resolved": "57%"}, "Tauc gap": {"bar": "missed, with an error in a change of 23%, against a bar of 9% and 39% for predicting no change", "least_change_taken_as_resolved": "26%"}, "mean bond length": {"bar": "missed, with an error in a change of 2.7% among films, against a bar of 2% and 22% for predicting no change", "least_change_taken_as_resolved": "4%"}, "mean coordination number": {"bar": "missed, with an error in a change of 13% (15% among films), against a bar of 10% and 69% for predicting no change", "least_change_taken_as_resolved": "17%"}}}, "density_g_per_cm3": {"mean": 6.554, "standard_error": 0.08, "cells": 6}, "youngs_modulus_gpa": {"mean": 80.331, "standard_error": 4.546, "cells": 6}, "refractive_index": {"mean": 2.025, "standard_error": 0.018, "cells": 4}, "static_dielectric_constant": {"mean": 16.074, "standard_error": 0.945, "cells": 4}, "tauc_gap_ev": {"mean": 4.538, "standard_error": 0.197, "cells": 4}, "mean_coordination": {"mean": 5.142, "standard_error": 0.062, "cells": 6}, "mean_bond_length_angstrom": {"mean": 1.917, "standard_error": 0.004, "cells": 6}, "formation_energy_ev_per_atom": {"mean": -2.605, "standard_error": 0.012, "cells": 6}, "reuss_lower_bound_on_youngs_modulus_gpa": 70.952, "neighbours": {"Ge": {"O": {"number": 4.143, "median_distance_angstrom": 1.755}}, "O": {"Ge": {"number": 0.422, "median_distance_angstrom": 1.755}, "Ta": {"number": 1.646, "median_distance_angstrom": 1.957}, "Te": {"number": 0.129, "median_distance_angstrom": 1.927}}, "Ta": {"O": {"number": 5.65, "median_distance_angstrom": 1.957}}, "Te": {"O": {"number": 3.786, "median_distance_angstrom": 1.927}}}, "spectrum": {"note": "Near and below the gap it includes the defect states that so fast a quench leaves.", "photon_energy_ev": [3.5, 4.0, 4.5, 5.0, 5.5, 6.0, 6.5, 7.0, 7.5], "epsilon_2": [0.0, 0.007, 0.073, 0.366, 1.491, 3.326, 4.538, 5.116, 4.985]}, "notes_on_the_results": {"remarks": ["HSE06's highest filled and lowest empty levels at Γ, which may be a defect's, lie 4.23, 3.88, 4.68, 4.73 eV apart in the cells. It puts the six levels on each side of the gap 1.05 eV further apart, on average, than r²SCAN does.", "Tauc's line is fitted to the cells' mean r²SCAN spectrum of independent electrons, raised by that much, where α is 30,000 to 200,000 cm⁻¹. α first reaches 10,000 cm⁻¹ at 4.60 eV and 100,000 cm⁻¹ at 5.35 eV.", "The cells' own indices are 2.010, 2.067, 2.041, 1.982, and those cells' mean density is 6.645 g/cm³."]}, "run_times": ["melt and quench on the learned potential PET-MAD-S 1.6 (with VASP's single points, to correct its pressure), 6 runs (97 to 100 atoms): 7,537 to 9,080 s each on 4 vCPUs (AMD EPYC).", "r²SCAN+rVV10 relaxation in VASP, 6 runs (97 to 100 atoms): 1,041 to 3,980 s each on 16 vCPUs (AMD EPYC, Intel Xeon).", "r²SCAN response to a field in VASP, 4 runs (97 to 100 atoms): 2,014 to 2,919 s each on 16 vCPUs (AMD EPYC).", "r²SCAN+rVV10 force constants in VASP, 4 runs (97 to 100 atoms): 926 to 1,309 s each on 16 vCPUs (AMD EPYC, Intel Xeon).", "r²SCAN+rVV10 elastic constants in VASP, 6 runs (97 to 100 atoms): 1,563 to 3,265 s each on 16 vCPUs (AMD EPYC).", "HSE06 levels in VASP, 4 runs (97 to 100 atoms): 241 to 423 s each on 16 vCPUs (AMD EPYC, Intel Xeon).", "r²SCAN optical spectrum in VASP, 4 runs (97 to 100 atoms): 820 to 1,575 s each on 16 vCPUs (AMD EPYC, Intel Xeon).", "r²SCAN response to a field in VASP (again, by damped steps, as the Born charges had missed their sum rule) (100 atoms): 5,409 s on 16 vCPUs (AMD EPYC)."]}